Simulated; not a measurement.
{"formula": "V2O3", "space_group": "R-3c", "property": "sound speeds, the Debye temperature, and rough estimates of the thermal conductivity", "method": {"name": "Christoffel's equation for sound, starting from the crystal as relaxed in r²SCAN+D3", "program": "dft", "run_in": "r²SCAN+D3", "by_quantity": ["Debye temperature, longitudinal speed of sound, transverse speed of sound: r²SCAN+D3, from the elastic constants"], "in_general": "The elastic constants, from strained cells in the ground state's own method, give the speeds and the Debye temperature. Cahill's model gives the conductivity of a glass, and Slack's formula a rough one for the crystal, with no scattering calculated and the anharmonicity guessed from Poisson's ratio. In our test on 51 measured crystals, with r²SCAN's elastic constants, Slack's was typically off by a factor of 2.6, either way. The ground state's own program gives the stresses. Our own scripts fit the elastic constants to them, and apply the published formulas.", "caveats": ["The ground state's runs didn't search the filling of the open d or f shell, so a state of lower energy, perhaps with a gap, may have been missed."]}, "values": {"longitudinal_sound_speed_of_a_polycrystal_in_km/s": 8.09, "shear_sound_speed_of_a_polycrystal_in_km/s": 4.27, "Debye_mean_of_the_sound_speeds_in_km/s": 4.75, "highest_sound_speed_in_any_direction_in_km/s": 8.59, "lowest_sound_speed_in_any_direction_in_km/s": 3.89, "acoustic_impedance_of_a_polycrystal_in_MRayl": 41.1, "Debye_temperature_from_the_elastic_constants_in_K": 662, "least_lattice_thermal_conductivity_at_300_K_by_Cahill's_model_in_W/(m_K)": 1.48, "lattice_thermal_conductivity_at_300_K_by_Slack's_formula_in_W/(m_K)": null}, "structure": {"cell": {"a": 4.937, "c": 13.928}, "sites": [["V", "12c", 0, 0, 0.1542], ["O", "18e", 0.3133, 0, 0.25]], "relaxed_in": "r²SCAN+D3", "starting_structure": "a measured one from the Crystallography Open Database"}, "notes_on_the_results": {"notes": ["Sound, from the elastic constants by the DFT code's r²SCAN+D3: in a polycrystal 8.09 km/s lengthwise and 4.27 in shear, from a bulk modulus of 209 GPa, a shear modulus of 92.6 GPa and a density of 5.08 g/cm³. Its acoustic impedance is 41.1 MRayl.", "The three waves' speeds in km/s are 7.80, 4.80 and 3.89 along a; 8.53, 4.46 and 4.46 along c. Over all directions they range from 3.89 to 8.59.", "Debye temperature: 662 K, from a mean speed of 4.75 km/s, which is over the single crystal's directions and weights the slowest waves most.", "Cahill's model gives 1.48 W/(m K) at 300 K for the conductivity that its lattice would have as a glass, which is roughly the least that it could have.", "In r²SCAN+D3 it is a metal, whose electrons carry and scatter heat, so Slack's estimate is left out."]}, "run_times": {"this_calculation": ["r²SCAN+D3 relaxation in a fixed cell for the elastic constants, 9 runs (20 atoms, 770 k-points, spin-polarised): from 1.7 min (4 steps) to 28 min (8 steps) on 16 vCPUs, summing to 98 min."]}}